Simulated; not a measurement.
{"formula": "Cu2V2O7", "space_group": "P-1", "property": "lattice thermal conductivity", "of": {"temperature_K": 600}, "method": {"name": "the phonons' Boltzmann equation with three-phonon, four-phonon and isotope scattering but none by spins, and wave-like tunnelling between branches, on forces from r²SCAN", "program": "The DFT code, phono3py 4.13 and FourPhonon 1.3, with our own scripts for the force constants", "known_error": "In our test of r²SCAN near 300 K on 7 crystals with such strongly damped phonons, it was typically a factor of 1.4 from the measured value, and mostly too low. None of those was a metal or a magnet, or held hydrogen."}, "notes": ["The conductivity is a mean over directions, for the perfect lattice as it is at 0 K, whether or not that survives to this temperature.", "The force constants were fitted to the forces in 142 randomly displaced supercells, with Born charges found by perturbation theory with PBEsol+U, on the crystal as relaxed in that, with a U of 7 eV on Cu and 2.4 eV on V.", "The forces are those of the antiferromagnetic state that was calculated, at 0 K. Heat that the spins carry is left out, and so is their scattering of phonons. That scattering would lower the lattice's part, above all where the spins are disordered. In our test at 300 K, MnF₂, MnO and MnTe, and NiO and Fe₂O₃ with a U, came out at 0.7 to 1.4 times their measured conductivities, but Cr₂O₃ at 3.4 times.", "The strongest bonds set the cubic forces' share, which says little of a loosely held atom.", "The carriers' medians are weighted by the heat that each mode carries, and that of the free path needn't be the product of the other two. These medians follow whichever modes still carry the heat, so more scattering can raise them.", "Branches are counted from the lowest at each wavevector.", "The phonons' mesh has 315 wavevectors, and a listed mode's share of the heat is that of all its equivalent wavevectors together. The modes nearest Γ also stand for the longer waves that the mesh misses, so their shares, and those of the lowest frequencies, depend on the mesh. The four-phonon rates are sampled at random, so the lifetime and share of a mode that is scattered mostly that way can be far off.", "Tunnelling between branches is in the conductivity, and is left out of the shares of the heat and of the medians.", "The grains' walls are taken to scatter every phonon. The values by axis within one grain have the bulk crystal's tunnelling.", "An element's sites are numbered in the order in which the structure lists them.", "The heat capacity and the diffusivity too are the vibrations' alone.", "Wavevectors q are in the reciprocal axes of the conventional cell.", "The remaining notes are on the crystal's structure and ground state.", "A real form can lie above another if it is made at high pressure or temperature. DFT can also misrank two forms, as r²SCAN puts rutile above anatase, and hcp Co above bcc.", "r²SCAN can choose the wrong magnetic order, or give one to a crystal that really has none."], "caution": "Some of these results are doubtful; see the notes after them.", "values": {"conductivity_W_per_m_K": 1.8, "conductivity_by_axis_W_per_m_K": {"a": 2.1, "b": 1.5, "c": 1.7}, "principal_conductivities_W_per_m_K": [1.4, 1.6, 2.4], "isotopically_pure_conductivity_W_per_m_K": 1.8, "conductivity_in_100_nm_grains_W_per_m_K": 1.6, "conductivity_by_axis_within_one_100_nm_grain_W_per_m_K": {"a": 1.9, "b": 1.4, "c": 1.6}, "frequency_below_which_heat_is_carried_in_100_nm_grains_cm-1": {"50%": 57, "90%": 331}, "percent_of_heat_by_the_lowest_three_branches_in_100_nm_grains": 60, "lattice_thermal_diffusivity_mm2_per_s": 0.58, "isochoric_heat_capacity_MJ_per_m3_K": 3.1, "heat_carriers": {"median_free_path_nm": 8.9, "median_speed_km_per_s": 2.7, "median_lifetime_ps": 2.9, "percent_of_heat_capacity_that_carries_half_the_heat": 0.54}, "frequency_below_which_heat_is_carried_cm-1": {"50%": 50, "90%": 303}, "percent_of_heat_by_frequency_cm-1": {"0 to 100": 70, "100 to 200": 13, "200 to 300": 7, "300 to 400": 4, "400 to 500": 1, "500 to 600": 0, "600 to 700": 0, "700 to 800": 2, "over 800": 3}, "percent_of_heat_by_branch": {"1": 25, "2": 27, "3": 13, "4": 2, "5": 2, "6": 1, "7 to 66": 31}, "modes_that_carry_the_most_heat": [{"branch": 2, "at": "q = (0, 1/7, 0)", "equivalent_wavevectors": 2, "frequency_cm-1": 27, "speed_km_per_s": 3.2, "lifetime_ps": 20, "percent_of_heat": 3.9}, {"branch": 1, "at": "q = (1/9, 0, 0)", "equivalent_wavevectors": 2, "frequency_cm-1": 22, "speed_km_per_s": 3.0, "lifetime_ps": 24, "percent_of_heat": 3.8}, {"branch": 3, "at": "q = (1/9, 0, 0)", "equivalent_wavevectors": 2, "frequency_cm-1": 49, "speed_km_per_s": 6.3, "lifetime_ps": 5.2, "percent_of_heat": 3.6}, {"branch": 2, "at": "q = (0, 0, 1/5)", "equivalent_wavevectors": 2, "frequency_cm-1": 25, "speed_km_per_s": 3.4, "lifetime_ps": 14, "percent_of_heat": 2.7}, {"branch": 3, "at": "q = (0, 0, 1/5)", "equivalent_wavevectors": 2, "frequency_cm-1": 40, "speed_km_per_s": 6.0, "lifetime_ps": 4.4, "percent_of_heat": 2.7}, {"branch": 2, "at": "q = (1/9, 0, 0)", "equivalent_wavevectors": 2, "frequency_cm-1": 26, "speed_km_per_s": 3.4, "lifetime_ps": 12, "percent_of_heat": 2.5}, {"branch": 1, "at": "q = (0, 0, 1/5)", "equivalent_wavevectors": 2, "frequency_cm-1": 22, "speed_km_per_s": 3.3, "lifetime_ps": 9.9, "percent_of_heat": 1.8}, {"branch": 2, "at": "q = (1/9, 0, 1/5)", "equivalent_wavevectors": 2, "frequency_cm-1": 37, "speed_km_per_s": 3.1, "lifetime_ps": 11, "percent_of_heat": 1.5}], "heat_capacity_weighted_anharmonic_linewidth_percent_of_frequency": 7.0, "that_linewidth_without_four_phonon_scattering_percent": 4.6, "cubic_forces_at_classical_thermal_displacements_percent_of_harmonic": 22, "four_phonon_percent_of_heat_carrying_phonons_scattering": 26, "tunnelling_percent_of_conductivity": 44}, "structure": {"cell": {"a": 5.048, "b": 5.821, "c": 9.402, "alpha": 99.44, "beta": 97.53, "gamma": 97.27}, "sites": [["Cu", "2i", 0.2177, 0.3502, 0.4957], ["Cu", "2i", 0.2317, 0.3524, 0.9886], ["V", "2i", 0.2117, 0.7628, 0.802], ["V", "2i", 0.3342, 0.8317, 0.2818], ["O", "2i", 0.0558, 0.189, 0.1187], ["O", "2i", 0.0848, 0.6786, 0.1496], ["O", "2i", 0.1141, 0.6198, 0.6221], ["O", "2i", 0.2275, 0.044, 0.3914], ["O", "2i", 0.3995, 0.0427, 0.8083], ["O", "2i", 0.41, 0.5986, 0.8963], ["O", "2i", 0.4534, 0.6354, 0.38]], "relaxed_in": "r²SCAN", "starting_structure": "a measured one from the Crystallography Open Database"}, "ground_state": {"method": "r²SCAN", "program": "dft", "energy_above_hull_meV_per_atom": 6, "magnetic_order": "antiferromagnetic"}, "notes_on_the_results": {"notes": ["The direction of the lowest principal value lies 28° from b.", "The conductivity would be 26% higher without four-phonon scattering, and unchanged in the relaxation-time approximation.", "Our own correction for the longest sound waves, which phono3py's mesh samples poorly, gives 9% of the conductivity.", "Tunnelling isn't calculated again for the mean values without four-phonon scattering, with one isotope of each element and in grains, but is held at 0.79 W/(m K).", "By the fitted force constants, the lowest optical mode at Γ is 80 cm⁻¹, with 66% of its kinetic energy on Cu (42% on Cu2 and 23% on Cu1), 24% on O and 10% on V; and the lowest mode of the waves that double the cell, at q = (0, 0, 1/2), is 47 cm⁻¹, with 37% of its kinetic energy on O, 35% on V (19% on V1 and 16% on V2) and 29% on Cu (29% on Cu2).", "At 600 K its phonons are strongly damped. Heat then also shifts their frequencies, which is left out, and can change the value by a third or more.", "A separate calculation of its harmonic spectrum, by frozen waves, found no imaginary mode at its own wavevectors.", "The remaining notes are on the crystal's structure and ground state.", "The crystal lies 6 meV per atom above another structure of this formula, a measured one (COD 9009357) in space group C2/c.", "Without a U, the gap in r²SCAN of a compound with moments on an open d shell can be several times too narrow."]}, "run_times": {"this_property": ["Drawing of randomly displaced supercells: 4 s on 4 vCPUs (AMD EPYC).", "r²SCAN single point, 146 runs (spin-polarised): from 22 s (66 atoms, 2×2×2 k-mesh) to 2.3 min (110 atoms, 12 k-points) on 16 vCPUs, summing to 2.3 h.", "PBEsol+U single point, 4 runs (22 atoms, spin-polarised): from 18 s (24 k-points, light settings) to 51 s (40 k-points) on 4 vCPUs (AMD EPYC), summing to 2.0 min.", "PBEsol+U single point (22 atoms, 160 k-points, spin-polarised): 39 s on 16 vCPUs (AMD EPYC).", "PBEsol+U search for the lowest filling of the orbitals, 2 runs (22 atoms, 12 k-points, spin-polarised, light settings): 21 to 46 s each on 4 vCPUs (AMD EPYC).", "PBEsol+U relaxation (22 atoms, 40 k-points, spin-polarised, 8 steps): 36 s on 16 vCPUs (AMD EPYC).", "PBEsol+U single point with band energies, 3 runs (22 atoms, 160 k-points, spin-polarised): from 49 s (bands at 15 k-points) to 92 s (bands at 159 k-points) on 16 vCPUs (AMD EPYC), summing to 3.2 min.", "PBEsol+U DFPT permittivity and Born charges with their ground state (22 atoms, 72 k-points, 192-point k-mesh for the field's response in a reduced basis, spin-polarised): 17 min on 16 vCPUs (AMD EPYC).", "phono3py and FourPhonon, phonon Boltzmann transport with three-phonon scattering and randomly sampled four-phonon processes, after a fit of force constants to given forces (22 atoms, 315 three-phonon q-points): 25 min on 16 vCPUs (Intel Xeon).", "Together these used 50 vCPU-hours."]}}